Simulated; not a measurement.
{"formula": "SrY", "space_group": "P4/nmm", "property": "Bader charges", "method": {"name": "r²SCAN, with Bader's analysis of the density", "program": "our DFT code", "known_error": "In our tests on over 100 crystals, our DFT code's and VASP's mean charges of an element differed by 0.01 e in the median, and by about 0.3 e at most, in perchlorates, where our DFT code's match a calculation with all the electrons."}, "notes": ["A Bader charge is not an oxidation state: in a salt it's usually smaller, and in an alloy it also counts how the atoms share the space.", "Our own script averages the atoms' charges, and gives any maximum of the density on a bond between two like atoms of a non-metal or metalloid to those atoms.", "Electrons between the atoms, as in an electride, count as an atom's unless the density has a maximum there.", "The remaining notes are on the crystal's structure and ground state.", "r²SCAN can give a metal moments that are too large, or that the real one lacks, and can choose the wrong order."], "caution": "Some of these results are doubtful; see the notes after them.", "structure": {"origin_choice": 2, "cell": {"a": 4.083, "c": 10.436}, "sites": [["Sr", "2c", 0.25, 0.25, 0.1602], ["Y", "2c", 0.25, 0.25, 0.5911]], "relaxed_in": "r²SCAN", "starting_structure": "a calculated one from the Alexandria database"}, "values": {"mean_charges_e": {"Sr": 0.73, "Y": null}, "mean_basin_volumes_Å3": {"Sr": 36.2, "Y": 48.4}, "electrons_outside_the_atoms_per_formula_unit": null}, "ground_state": {"method": "r²SCAN", "program": "our DFT code", "energy_above_hull_meV_per_atom": 130, "magnetic_order": "antiferromagnetic", "kind_of_order_is_decided_in_this_method": false}, "notes_on_the_results": {"notes": ["The density has maxima away from the nuclei, whose 0.22 electrons per formula unit belong to no atom.", "Some are so faint that a small change of the density could remove them. Y has −0.51 e with them and about −0.73 without, so its charge is not settled.", "The basins leave out 3% of the cell, where the density is under 0.001 electrons per bohr³ or belongs to no atom.", "The remaining notes are on the crystal's structure and ground state.", "The magnetic order is undecided, since the lowest states are too close to rank with confidence."]}, "run_times": {"this_property": ["Our DFT code, r²SCAN single point with Bader charges (8 atoms, 648 k-points, spin-polarised): 38 s on 16 vCPUs (AMD EPYC)."]}}